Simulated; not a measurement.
{"formula": "Mg8NiIn5", "space_group": "I-4", "property": "plasma frequency and Fermi velocity", "method": {"name": "r²SCAN", "program": "The DFT code and BoltzTraP2 26.3.1", "known_error": "In our tests on 28 metals, its plasma frequencies missed the measured ones by 13% in the median and were mostly too high, most of all in the magnets Fe and FeSn, at 1.7 and 2.6 times the measured."}, "notes": ["BoltzTraP2 interpolated the bands from 2041 irreducible k-points. The sums over the Fermi surface are at 300 K, without spin–orbit coupling. The plasma frequency is Drude's, unscreened. All electrons are taken to have one mean free path λ, which isn't calculated. Correlations that make electrons heavier are left out."], "structure": {"cell": {"a": 8.436, "c": 8.847}, "sites": [["Mg", "8g", 0.0674, 0.1655, 0.2326], ["Mg", "8g", 0.0764, 0.2889, 0.9065], ["Ni", "2a", 0, 0, 0], ["In", "2c", 0, 0.5, 0.25], ["In", "8g", 0.0967, 0.2346, 0.5629]], "relaxed_in": "r²SCAN", "starting_structure": "a calculated one from the Alexandria database"}, "values": {"plasma_frequency_eV": 3.97, "rms_fermi_velocity_1e5_m_per_s": 6.61, "resistivity_times_mean_free_path_1e-16_ohm_m2": 22.3, "lowest_plasma_frequency_eV": 3.62, "highest_plasma_frequency_eV": 4.14, "resistivity_times_mean_free_path_along_best_axis_1e-16_ohm_m2": 21.6, "resistivity_times_mean_free_path_along_worst_axis_1e-16_ohm_m2": 24.1}, "ground_state": {"method": "r²SCAN", "program": "dft", "energy_above_hull_meV_per_atom": 89, "magnetic_order": "none"}, "notes_on_the_results": {"notes": ["The plasma frequency is 4.14 eV in the ab plane and 3.62 along c, with a root mean square of 3.97. On their own k-mesh, these sums have 0.31 states per eV and atom at the Fermi level.", "The resistivity times λ is 21.6 × 10⁻¹⁶ Ω m² in the ab plane and 24.1 along c, with a harmonic mean of 22.3."]}, "run_times": {"this_property": ["r²SCAN single point with band energies, 10 runs (14 atoms, 192 k-points): from 28 s (bands at 42 k-points) to 2.2 min (bands at 1,020 k-points) on 16 vCPUs, summing to 12 min.", "BoltzTraP2, band interpolation and Boltzmann transport, 5 runs (14 atoms, 6 bands): from 6 s (42 irreducible k-points) to 26 s (2,041 irreducible k-points) on 4 vCPUs (AMD EPYC), summing to 57 s.", "Together these used 3.2 vCPU-hours."]}}